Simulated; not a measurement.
{"step": "a step that breaks Hf48–O147, Hf49–O106, Si159–O196, Si187–F262 and O205–H263 and forms Hf47–O147, Hf48–O118, Si159–F262, Si187–O205 and O196–H263, which the search gave in place of Si–O + HF → Si–F + H–O", "site": "one of the stack's own Si–O bonds", "place": "0.6 Å into the amorphous SiO₂ from interface 1, orthorhombic Hf₀.₅Zr₀.₅O₂(100) under amorphous SiO₂", "stack": "orthorhombic Hf₀.₅Zr₀.₅O₂(100) on amorphous SiO₂", "model": "The clean cell has 261 atoms and is 11.3 × 11.3 Å in the plane. It repeats 13 Å of orthorhombic Hf₀.₅Zr₀.₅O₂ and 13 Å of amorphous SiO₂, with no vacuum. The periodic stack has 13 Å of orthorhombic Hf₀.₅Zr₀.₅O₂(100), at its own lattice, and 13 Å of amorphous SiO₂, with two abrupt interfaces and no hydrogen. The crystal's longest axis is normal to the interfaces, so it is polarised along them, and not across them. The glass was melted and quenched between the crystal's faces, with springs to keep the crystal whole, on the learned potential NEP89, and then annealed on the learned potential PET-MAD, while a restraint kept the layers from polarising along the normal. This one was chosen from 8 that r²SCAN relaxed, by their energies, gaps, built-in fields and odd coordinations. It was made with Hf, of which Zr then replaced half, in an ordered pattern. r²SCAN aged it by keeping whichever of 252 local disturbances lowered it, and relaxed its atoms and its period. It is one model of many possible local structures.", "method": "Plane-wave PAW DFT in our DFT code, with waves that fade out about a cutoff of 510 eV and end at 561, the one k-point (¼, ¼, ¼) and 0.01 eV of Gaussian smearing. A model of springs sketched routes for this step, with its possible partners and the sides from which they meet. PET-MAD and another learned potential followed those, and proposed 2 routes. The meta-GGA r²SCAN took a single point at each one's top, and relaxed the ends of each, with all atoms free in a fixed lattice. It ran a climbing-image nudged elastic band of five inner images on 2 of them, and the one with about the lowest top is given, with a preference for the named bonds and for low ends. The screened hybrid HSE06 then relaxed that route's ends and band again. The values in the double range-separated hybrid HISS are single points on HSE06's structures. The values in r²SCAN+rVV10 and the GGA RPBE are single points on r²SCAN's structures. The periodic images of each stage's fitted dipole are removed by this study's own model of layered dielectrics. Every functional's start, top and end were solved with a search for lower electronic states. This is one step at one site of one model, and another mechanism can be lower. The energies have no vibrations, tunnelling or temperature.", "known_errors": "Against 10 measured activation energies of H₂'s reaction with dangling bonds and of the H's loss, with zero-point terms, HSE06 was 0.35 eV off on average (16% of their size). That missed our marks, but beat predicting no change between like cases. The others' mean misses were: HISS 0.36 eV (17%), r²SCAN 0.39 eV (18%). At the Si and Ge of a channel, its barriers counted from H₂ in the gas were on average 0.33 eV too low (21%), and its energies to free an H atom 0.48 eV too high (18%). Some of the measured barriers count from H₂ dissolved in the oxide, which could move that first error by 0.1 eV (6%) either way. Those are all in Si, SiGe, SiC or SiO₂, and no other material's, passivant's or step's energy was checked. In 162 cases drawn at random, a wider search from another seed found a top over 0.1 eV lower in r²SCAN for 11, by up to 1.05 eV (65% of its barrier). In 124 cases, VASP's r²SCAN barrier on the same structures differed by 0.01 eV on average (0.9%).", "notes": ["The path was begun for the named step, so a more direct one between these ends can be much lower.", "In HSE06 and r²SCAN the step between the relaxed ends differs from its name, as Si187–F262 also breaks, O205–H263 also breaks, F262–H263 is parted at both ends and Si187–O205 also forms.", "In HSE06 and r²SCAN an atom over 5 Å away moves by over 0.4 Å between the ends, so the energies may include a change in the stack itself.", "In HSE06 the path passes a well of at least 0.24 eV, so it is more than one step, and only one of its tops was climbed.", "In r²SCAN the path passes a well of at least 0.22 eV, so it is more than one step, and only one of its tops was climbed."], "conventions": "The reaction energy is the end's less the start's. Each is this route's own local minimum, with the reactants or the products side by side, and their lowest form can lie well under it. Atoms keep their numbers in the clean stack, but for added ones and the site's own H, which follow those, and z runs across the layers. Each near atom is given in one periodic image, so a bond may cross the cell's edge. An IAO charge is an atom's charge in our DFT code's intrinsic atomic orbitals.", "bonds_in_HSE06": {"broken": ["Hf48–O147", "Hf49–O106", "Si159–O196", "Si187–F262", "O205–H263"], "formed": ["Hf47–O147", "Hf48–O118", "Si159–F262", "Si187–O205", "O196–H263"]}, "barrier_eV": {"HSE06": 2.12, "HISS": 2.27, "r²SCAN": 2.1, "r²SCAN+rVV10": 2.1, "RPBE": 1.86}, "reverse_barrier_eV": {"HSE06": 0.18, "HISS": 0.19, "r²SCAN": 0.16, "r²SCAN+rVV10": 0.13, "RPBE": 0.17}, "reaction_energy_eV": {"HSE06": 1.95, "HISS": 2.08, "r²SCAN": 1.94, "r²SCAN+rVV10": 1.97, "RPBE": 1.69}, "eV over the neutral site alone and HF in the gas": {"start": {"HSE06": -0.88, "HISS": -1.02, "r²SCAN": -1.05, "r²SCAN+rVV10": -1.21, "RPBE": -0.32}, "top": {"HSE06": 1.24, "HISS": 1.26, "r²SCAN": 1.04, "r²SCAN+rVV10": 0.9, "RPBE": 1.53}, "end": {"HSE06": 1.07, "HISS": 1.06, "r²SCAN": 0.88, "r²SCAN+rVV10": 0.76, "RPBE": 1.37}}, "agreement_of_the_functionals": {"spread_of_the_barrier": "0.41 eV, or 19% of HSE06's barrier", "all_give_the_reaction_energy_one_sign": true}, "paths": {"HSE06": {"distance_along_it_angstrom": [0.0, 1.88, 3.57, 5.19, 5.85, 7.52, 8.79], "uncorrected_energy_eV": [0.0, 1.16, 1.29, 1.11, 1.05, 2.12, 1.95], "lengths_angstrom": {"Hf47–O147": [3.19, 3.18, 3.26, 2.44, 2.22, 2.26, 2.21], "Hf48–O118": [2.98, 3.08, 3.11, 2.23, 2.16, 2.15, 2.13], "Hf48–O147": [2.21, 2.19, 2.19, 2.97, 3.19, 3.22, 3.38], "Hf49–O106": [2.63, 2.77, 2.75, 2.96, 3.06, 3.11, 3.3], "Si159–O196": [1.68, 1.71, 1.74, 1.77, 1.78, 2.09, 2.61], "Si159–F262": [3.19, 3.32, 3.25, 3.33, 3.23, 1.69, 1.6], "Si187–O205": [2.62, 2.0, 1.89, 1.82, 1.79, 1.68, 1.64], "Si187–F262": [1.58, 1.59, 1.59, 1.6, 1.61, 2.22, 2.69], "O196–H263": [2.73, 1.27, 0.98, 1.04, 1.03, 1.0, 0.99], "O205–H263": [0.97, 1.13, 2.69, 3.09, 3.08, 3.22, 3.32], "F262–H263": [1.77, 2.44, 2.69, 3.52, 3.49, 2.68, 2.81]}}, "r²SCAN": {"distance_along_it_angstrom": [0.0, 1.88, 3.73, 5.36, 5.96, 7.75, 8.94], "uncorrected_energy_eV": [0.0, 1.18, 1.2, 1.01, 0.98, 2.1, 1.94], "lengths_angstrom": {"Hf47–O147": [3.16, 3.16, 3.21, 2.34, 2.22, 2.27, 2.22], "Hf48–O118": [2.86, 3.01, 3.02, 2.2, 2.16, 2.15, 2.13], "Hf48–O147": [2.23, 2.2, 2.2, 3.07, 3.21, 3.22, 3.37], "Hf49–O106": [2.61, 2.75, 2.74, 2.94, 3.03, 3.1, 3.27], "Si159–O196": [1.68, 1.71, 1.75, 1.77, 1.78, 2.09, 2.61], "Si159–F262": [3.13, 3.19, 3.15, 3.4, 3.33, 1.69, 1.6], "Si187–O205": [2.63, 2.05, 1.91, 1.8, 1.78, 1.68, 1.64], "Si187–F262": [1.58, 1.59, 1.59, 1.61, 1.61, 2.25, 2.69], "O196–H263": [2.75, 1.27, 0.99, 1.06, 1.04, 1.0, 0.99], "O205–H263": [0.97, 1.15, 2.87, 3.1, 3.08, 3.22, 3.32], "F262–H263": [1.78, 2.35, 2.79, 3.63, 3.59, 2.68, 2.8]}}}, "hydrogen's_vibrations_in_r²SCAN": {"moving_atoms_with_all_others_held": ["H263"], "harmonic_modes_per_cm": {"start": [502, 1005, 3573], "top": [897, 1263, 2796], "end": [722, 1205, 2954]}, "note": "The top's unstable mode needs atoms that are held here, so it isn't among these, and the top's zero-point term keeps a mode too many.", "zero_point_energy_to_add_eV": {"barrier": {"H": -0.008, "D": -0.005}, "reverse_barrier": {"H": 0.005, "D": 0.003}, "reaction_energy": {"H": -0.012, "D": -0.009}}}, "rates": {"about": "Estimates as (kT/h) exp(−barrier/kT), with any zero-point term above, and with no entropy or tunnelling. They are for atoms that already lie as at that end, so the supply of a reactant isn't in them. A barrier under 0.15 eV has none, nor has a path with no top between its ends, or an end that is held or that lies over a dip. The isotope ratio is from the harmonic partition functions of the modes above. An error of 0.1 eV is a factor of 18 at 125 °C, and of 6 at 400 °C.", "forward at 125 °C": {"log10_per_second": {"HSE06": -13.8, "HISS": -15.7, "r²SCAN": -13.6, "r²SCAN+rVV10": -13.6, "RPBE": -10.5}, "spread_in_decades": 5.2, "rate_over_that_with_D_for_every_moving_H": 1.2}, "forward at 400 °C": {"log10_per_second": {"HSE06": -2.7, "HISS": -3.8, "r²SCAN": -2.5, "r²SCAN+rVV10": -2.5, "RPBE": -0.7}, "spread_in_decades": 3.1, "rate_over_that_with_D_for_every_moving_H": 1.1}, "reverse at 125 °C": {"log10_per_second": {"HSE06": 10.6, "HISS": 10.5, "r²SCAN": 10.8, "RPBE": 10.7}, "spread_in_decades": 0.3, "rate_over_that_with_D_for_every_moving_H": 1.0}, "reverse at 400 °C": {"log10_per_second": {"HSE06": 11.8, "HISS": 11.7, "r²SCAN": 11.9, "RPBE": 11.8}, "spread_in_decades": 0.2, "rate_over_that_with_D_for_every_moving_H": 1.0}}, "electrons_in_HSE06": {"gap of orthorhombic Hf₀.₅Zr₀.₅O₂, eV": 5.57, "start": {"iao_charges": {"F262": -0.52, "H263": 0.4, "Si159": 1.77, "O196": -0.83}}, "top": {"iao_charges": {"F262": -0.52, "H263": 0.36, "Si159": 1.81, "O196": -0.76}}, "end": {"iao_charges": {"F262": -0.55, "H263": 0.36, "Si159": 1.85, "O196": -0.75}}}, "ends_in_HSE06": {"start": [{"atom": "F262", "bonds_angstrom": {"Si187": 1.581}}, {"atom": "H263", "bonds_angstrom": {"O205": 0.965}}, {"atom": "Si159", "bonds_angstrom": {"O135": 1.591, "O138": 1.594, "O237": 1.622, "O196": 1.678}, "bond_angles_degrees": [94.4, 101.2, 107.1, 113.3, 118.5, 120.7]}, {"atom": "O196", "bonds_angstrom": {"Si159": 1.678, "Zr43": 2.085, "Hf50": 2.111}, "bond_angles_degrees": [95.1, 107.6, 149.3]}], "end": [{"atom": "F262", "bonds_angstrom": {"Si159": 1.598}}, {"atom": "H263", "bonds_angstrom": {"O196": 0.989}}, {"atom": "Si159", "bonds_angstrom": {"F262": 1.598, "O135": 1.608, "O138": 1.619, "O237": 1.623}, "bond_angles_degrees": [95.7, 98.0, 105.6, 108.8, 120.7, 129.3]}, {"atom": "O196", "bonds_angstrom": {"H263": 0.989, "Zr43": 2.081, "Hf50": 2.095}, "bond_angles_degrees": [106.4, 110.7, 119.2]}]}, "near_atoms_in_HSE06_angstrom": {"start": {"H263": [0.5, 3.26, 0.8], "O196": [-0.97, 1.14, -0.07], "O145": [0.54, -1.22, 0.83], "O128": [0.66, -0.47, -1.87], "Si154": [-0.88, -1.16, 1.54], "Zr43": [0.46, 1.69, -1.49], "O242": [-2.04, -1.42, 0.34], "Si159": [-1.75, 1.45, 1.37], "O237": [-1.24, 0.22, 2.29], "F262": [1.23, 2.31, 2.11], "Hf48": [1.98, -1.24, -0.54], "Hf50": [-2.7, 0.54, -1.11], "O147": [1.96, 0.94, -0.15], "O135": [-3.21, 1.22, 0.77], "O105": [-1.19, 1.1, -2.68], "O205": [0.6, 3.29, -0.16], "Si187": [2.39, 1.88, 1.14], "O239": [3.22, 0.85, 2.06], "O119": [-2.32, -1.18, -2.33], "O137": [-2.08, 3.68, -0.73], "O138": [-1.4, 2.79, 2.16], "O118": [2.29, -3.41, -2.56], "Hf49": [-0.53, 4.96, -0.77], "O199": [3.25, 3.07, 0.57], "O229": [-1.14, 5.2, 1.16], "Si176": [-2.01, 4.3, 2.15], "Hf47": [4.35, 2.83, -1.1], "O132": [1.27, -5.51, 0.12], "O106": [1.1, -5.66, -2.64]}, "top, those over 0.1 Å from the start": {"H263": [0.0, 0.0, 0.0], "O196": [-0.53, 0.83, -0.15], "O145": [0.56, -1.33, 0.6], "O128": [0.85, -0.44, -1.96], "Si154": [-0.78, -1.37, 1.51], "Zr43": [0.65, 1.76, -1.69], "O242": [-2.0, -1.52, 0.36], "Si159": [-1.27, 1.42, 1.72], "O237": [-1.06, -0.05, 2.37], "F262": [0.35, 1.9, 1.87], "Hf48": [2.07, -1.68, -0.88], "Hf50": [-2.54, 0.62, -1.04], "O147": [2.47, 1.51, -0.77], "O135": [-2.64, 1.26, 0.82], "O205": [0.79, 3.12, -0.1], "Si187": [2.12, 2.4, 0.63], "O239": [2.67, 1.22, 1.66], "O119": [-2.21, -1.17, -2.29], "O137": [-2.02, 3.36, -0.79], "O138": [-1.7, 2.6, 2.76], "O118": [2.37, -3.26, -2.3], "Hf49": [-0.57, 4.71, -0.55], "O199": [3.31, 3.46, 0.58], "O229": [-1.21, 4.83, 1.33], "Si176": [-2.16, 4.1, 2.42], "O132": [1.22, -5.69, 0.13], "O106": [1.3, -5.57, -2.76]}, "end, those over 0.1 Å from the start": {"H263": [-0.05, -0.09, -0.09], "O196": [-0.54, 0.73, -0.33], "O145": [0.5, -1.38, 0.6], "O128": [0.92, -0.45, -2.0], "Si154": [-0.81, -1.39, 1.54], "Zr43": [0.65, 1.76, -1.7], "O242": [-2.01, -1.57, 0.38], "Si159": [-1.53, 1.39, 1.99], "O237": [-1.2, -0.13, 2.45], "F262": [-0.03, 1.93, 1.87], "Hf48": [2.07, -1.71, -0.92], "Hf50": [-2.51, 0.57, -1.04], "O147": [2.53, 1.64, -0.87], "O135": [-2.66, 1.26, 0.85], "O105": [-1.1, 1.09, -2.77], "O205": [0.78, 3.13, -0.05], "Si187": [2.2, 2.53, 0.52], "O239": [2.58, 1.32, 1.58], "O119": [-2.18, -1.19, -2.28], "O137": [-1.97, 3.42, -0.73], "O138": [-2.02, 2.5, 3.07], "O118": [2.41, -3.29, -2.3], "Hf49": [-0.6, 4.78, -0.3], "O199": [3.4, 3.56, 0.51], "O229": [-1.21, 4.68, 1.57], "Si176": [-2.26, 4.04, 2.62], "O132": [1.31, -5.75, 0.22], "O106": [1.33, -5.59, -2.75]}}, "other_routes_in_r²SCAN": ["Its top lies 0.00 eV over the given one's, and in it Si187–F262 also breaks."], "run_times": ["r²SCAN relaxation in our DFT code (261 atoms): 148 s on 16 vCPUs (AMD EPYC).", "r²SCAN single point with a search for lower states in our DFT code, 4 runs (261 to 263 atoms): 239 to 661 s each on 16 vCPUs (AMD EPYC, AMD EPYC 9755, Intel Xeon).", "sketches of the reaction's routes from a model of springs: 3 s on 2 vCPUs (AMD EPYC).", "searches for saddles and their ends with a learned potential, and not DFT (263 atoms): 59 s on one shared H100.", "r²SCAN single point in our DFT code, 2 runs (263 atoms): 81 to 123 s each on 16 vCPUs (Intel Xeon).", "r²SCAN relaxation of a reaction's end in our DFT code, 4 runs (263 atoms): 177 to 437 s each on 16 vCPUs (AMD EPYC, Intel Xeon, Intel Xeon 6975P-C).", "search of the reaction's routes with the learned potential PET-MAD (263 atoms): 1,146 s on 16 vCPUs (AMD EPYC).", "r²SCAN elastic band in our DFT code, 2 runs (263 atoms): 2,523 to 3,809 s each on 16 vCPUs (Intel Xeon).", "HSE06 relaxation in our DFT code (261 atoms): 552 s on 16 vCPUs (AMD EPYC).", "HSE06 single point with a search for lower states in our DFT code (261 atoms): 51 s on one H200.", "HSE06 relaxation of a reaction's end in our DFT code (263 atoms): 1,593 s on 16 vCPUs (Intel Xeon).", "HSE06 relaxation of a reaction's end in our DFT code (263 atoms): 30 s on one H100.", "HSE06 elastic band in our DFT code (263 atoms): 128 s on one H100.", "HSE06 single point with a search for lower states in our DFT code, 3 runs (263 atoms): 55 to 64 s each on one H100.", "HISS single point with a search for lower states in our DFT code, 4 runs (261 to 263 atoms): 73 to 78 s each on one H100.", "RPBE single point with a search for lower states in our DFT code, 4 runs (261 to 263 atoms): 126 to 315 s each on 16 vCPUs (AMD EPYC, AMD EPYC 9755, Intel Xeon).", "r²SCAN+rVV10 single point with a search for lower states in our DFT code, 4 runs (261 to 263 atoms): 163 to 378 s each on 16 vCPUs (AMD EPYC 9755, AMD EPYC 9R45, Intel Xeon).", "r²SCAN displacements of hydrogen in our DFT code, 3 runs (263 atoms): 188 to 520 s each on 16 vCPUs (AMD EPYC, AMD EPYC 9R45, Intel Xeon Platinum 8488C)."]}